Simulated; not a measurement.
{"fragment": "Mo((CH3)3CN)2(N(CH3)2)2", "formula": "MoC12H30N4", "covered_by": "Al*, 25 in the cell, or 14.3 a nm²", "face": "Mo(110)", "about": "Part of a network of reactions for the thermal atomic layer deposition of Mo on itself. The slab was cut from the crystal at rev-vdW-DF2's lattice (a = 3.149 Å), and is 6.7 Å thick, with its lowest 50% of atoms held. In rev-vdW-DF2's tests of this slab with Cl, CO and an adatom, a finer k-mesh than the energies' moved an energy of adsorption by up to 0.03 eV (1.5%), a wider cell (where the site was the same) by 0.02 eV (0.8%), and more held layers by 0.02 eV (0.9%), where the percentages are of those energies' mean size. ", "method": "Plane-wave PAW DFT in our DFT code. rev-vdW-DF2 made the structures and vibrations, from starts that learned potentials proposed, and r²SCAN+rVV10, optB88-vdW and RPBE are single points on those structures. optB88-vdW is close kin to rev-vdW-DF2, so their agreement shows little. RPBE has no dispersion, so it binds large fragments too weakly, to the slab and to each other. A star marks what is adsorbed. Energies are electronic, with no zero-point energy unless they say so. PET-MAD ran with D3 dispersion. The slab is Mo100, with its lowest 50 atoms held, in a cell of 1.75 nm² by 30 Å, with a dipole correction. Its k-mesh is 2×2 shifted for structures and 3×3 for energies, which are extrapolated from a Gaussian smearing of 0.2 eV. Each energy had a search for lower electronic states. rev-vdW-DF2's also tested for a magnet, and the other methods have spin only where it found one. In a bond or a structure the slab's atoms are marked (s) and the layer's (l), and z is from the slab's highest atom under the layer alone. Atoms count as bonded within 1.22 times the sum of their covalent radii plus 0.1 Å, and hollows of different stacking aren't told apart. Wavenumbers are with the slab held still, so by the reduced mass the stretch of a bond to one of its atoms is too low, by up to about half where that atom is much the lighter. The layer is held still too, so the stretch of a heavy atom's bond to one of its light atoms can be several times too low. The layer serves as the surface. Its atoms stay near their places in the lowest arrangement found in which all touch the slab, and none of the slab's moves by over about 1.8 Å. Each energy is taken against that layer alone. Whatever the equation names is added to the whole layer. Whether such a layer would form, or last at a process's temperature, isn't tested here.", "the_layer_alone_in_rev-vdW-DF2": {"copies_by_their_bonds": {"Al to 3 Mo": 25}, "contacts_of_bonding_length_between_copies": {"Al–Al": 75}}, "known_errors": ["Against 9 binding energies of H, O and small molecules on Ru, Rh and Ir, derived from measurements, the mean absolute error was 0.33 eV (29% of the mean size) in rev-vdW-DF2, 0.49 (43%) in r²SCAN+rVV10, 0.33 (29%) in optB88-vdW and 0.29 (25%) in RPBE. In rev-vdW-DF2, all of them were too strong. RPBE's error is mostly that of NH₃ and two alkanes, which it binds too weakly or not at all. In rev-vdW-DF2, 7 differences between them of over 0.2 eV (0.61 on average) were 25% off, and 100% had the right sign. So rev-vdW-DF2 missed our pass mark (0.2 eV and 25%, with differences under 50% off and 85% right in sign). Trends between faces are barely tested. No measured case had a halogen, a precursor or a large ligand, or was on Mo or a compound.", "In all 26 whole reactions that were checked against tabulated enthalpies (of metal halides, carbonyls and RuO₄), all four methods put the way from the gaseous precursor to the film too far uphill, by a mean 1.6 to 1.9 eV a molecule (47% to 57% of the mean size). Their spread doesn't show this error, and how it's shared among the steps is unknown.", "That check is of clean faces. Among spectators only two values were checked, water's binding among O on Ru and CO's barrier to burning among O on Rh (with 0.44 of a layer, against the measured 0.5), and the mean absolute error was 0.18 eV (20% of the mean size) in rev-vdW-DF2, 0.33 (37%) in r²SCAN+rVV10, 0.18 (21%) in optB88-vdW and 0.27 (30%) in RPBE. These are too few for a pass.", "A lower arrangement may exist. A fragment that is no step's reactant has seldom had such a start.", "Of 161 random states and tops on covered faces, a search twice as long from another seed found one lower by over 0.1 eV for 29 (18%), by 1.12 eV at most, and only a higher one for 25. It found one for 1 of the 2 that had none.", "In 14 random cases with no spin in the narrower cells, VASP's r²SCAN+rVV10 gave the saddles' heights over their two ends within 0.008 eV of this program's on average (1.0% of their mean size), and 0.04 eV at worst."], "search": "The learned potential PET-MAD relaxed 112 starts, and then 96 changes to the lowest. The starts brought the free molecule down onto the layer, and as that could bond its centre to the surface, 72 more were docked. Another learned potential relaxed the lowest again, with more starts. DFT relaxed 4 of the proposed structures.", "reaction": "Mo((CH3)3CN)2(N(CH3)2)2(g) → Mo((CH3)3CN)2(N(CH3)2)2*", "its_energy_eV": {"covered": {"rev-vdW-DF2": -2.08, "r²SCAN+rVV10": -2.55, "optB88-vdW": -2.21, "RPBE": 1.08, "range": "3.63 eV, 183% of their mean size (0.47 eV without RPBE)", "signs": "differ, but only by RPBE's"}, "clean": {"rev-vdW-DF2": -4.68, "r²SCAN+rVV10": -5.28, "optB88-vdW": -4.69, "RPBE": -0.43}}, "rise_from_the_clean_face_eV": {"rev-vdW-DF2": 2.61, "r²SCAN+rVV10": 2.73, "optB88-vdW": 2.47, "RPBE": 1.52, "range": "1.21 eV, 52% of their mean size (0.26 eV without RPBE)", "signs": "agree"}, "in_rev-vdW-DF2": {"bonded": "Mo to 4 Al; N to 1 Al (×3)", "bonded_on_the_clean_face": "Mo to 4 Mo; N to 1 Mo (×4)", "bonds_to_the_slab_Å": {"Mo1–Al(l)": [2.63, 2.93, 2.95, 3.05], "N15–Al(l)": [1.93], "N34–Al(l)": [1.97], "N43–Al(l)": [1.97]}, "own_bonds_Å": {"C2–C6": 1.55, "C6–C7": 1.54, "C6–C11": 1.54, "Mo1–N15": 2.0, "C6–N15": 1.51, "C16–C20": 1.54, "C20–C21": 1.54, "C20–C25": 1.54, "Mo1–N29": 1.77, "C20–N29": 1.45, "Mo1–N34": 2.32, "C30–N34": 1.47, "N34–C35": 1.47, "Mo1–N43": 2.32, "C39–N43": 1.47, "N43–C44": 1.47}, "bader_charge_e": -2.27, "bader_charges_e": {"Mo1": 1.06, "C2": 0.01, "C6": 0.34, "C7": 0.01, "C11": 0.02, "N15": -1.43, "C16": 0.03, "C20": 0.39, "C21": 0.03, "C25": 0.02, "N29": -1.03, "C30": 0.3, "N34": -1.33, "C35": 0.3, "C39": 0.3, "N43": -1.33, "C44": 0.3}, "work_function_eV": {"the_layer_alone": 4.58, "with_it": 3.67}, "structure_Å": "Mo1 0.00 0.00 4.43; C2 -1.19 -3.90 5.63; H3 -1.80 -4.44 6.37; H4 -0.15 -3.98 5.95; H5 -1.31 -4.41 4.67; C6 -1.69 -2.43 5.55; C7 -3.23 -2.55 5.55; H8 -3.74 -1.59 5.63; H9 -3.54 -3.16 6.40; H10 -3.58 -3.06 4.64; C11 -1.27 -1.74 6.86; H12 -0.17 -1.67 6.94; H13 -1.64 -2.31 7.73; H14 -1.67 -0.72 6.92; N15 -1.13 -1.65 4.39; C16 0.06 1.64 8.01; H17 -0.02 0.59 8.34; H18 -0.93 1.98 7.70; H19 0.38 2.25 8.87; C20 1.10 1.76 6.88; C21 2.45 1.25 7.43; H22 3.25 1.36 6.69; H23 2.38 0.20 7.73; H24 2.72 1.84 8.32; C25 1.30 3.24 6.47; H26 1.96 3.30 5.59; H27 0.35 3.72 6.22; H28 1.76 3.80 7.30; N29 0.68 0.98 5.73; C30 1.75 -2.72 4.92; H31 0.93 -3.29 4.47; H32 2.69 -3.29 4.78; H33 1.57 -2.62 6.00; N34 1.85 -1.40 4.29; C35 3.04 -0.78 4.90; H36 3.16 0.26 4.58; H37 3.96 -1.35 4.65; H38 2.92 -0.80 5.99; C39 -1.72 2.62 4.90; H40 -1.62 2.54 6.00; H41 -0.80 3.09 4.51; H42 -2.58 3.29 4.70; N43 -1.93 1.29 4.33; C44 -3.13 0.77 4.99; H45 -3.98 1.48 4.87; H46 -3.43 -0.18 4.54; H47 -2.96 0.63 6.07; Al(l) -1.18 -1.87 2.48; Al(l) 1.71 -1.40 2.33; Al(l) -1.79 1.08 2.37; Al(l) 0.97 1.22 2.31"}, "run_times": ["a search for a fragment's layers with the learned potential PET-MAD (129 atoms): 884 s on 16 vCPUs (AMD EPYC).", "anneals by molecular dynamics, and relaxations with a learned potential, and not DFT (125 atoms): 42 s on one shared H100.", "relaxations with a learned potential, and not DFT, 2 runs (125 to 172 atoms): 1 to 29 s each on one shared H100.", "rev-vdW-DF2 relaxation of a slab in our DFT code, 4 runs (125 to 172 atoms): 83 to 3,501 s each on 16 vCPUs (AMD EPYC, Intel Xeon).", "rev-vdW-DF2 single point on a slab in our DFT code, with a search for lower electronic states, 2 runs (125 atoms): 73 to 883 s each on 16 vCPUs (AMD EPYC, Intel Xeon).", "a search for a fragment's poses with the learned potential PET-MAD (172 atoms): 3,078 s on 16 vCPUs (AMD EPYC).", "a run of our DFT code that needed more memory, 3 runs (125 to 172 atoms): 190 to 1,129 s each on 16 vCPUs (AMD EPYC, Intel Xeon).", "rev-vdW-DF2 relaxation of a slab in our DFT code (172 atoms): 679 s on 32 vCPUs (AMD EPYC).", "rev-vdW-DF2 single point on a slab in our DFT code, with a search for lower electronic states, 2 runs (125 to 172 atoms): 373 to 573 s each on 32 vCPUs (AMD EPYC, Intel Xeon).", "r²SCAN+rVV10 single point on a slab in our DFT code, with a search for lower electronic states, 2 runs (125 to 172 atoms): 410 to 413 s each on 16 vCPUs (AMD EPYC).", "optB88-vdW single point on a slab in our DFT code, with a search for lower electronic states, 2 runs (125 to 172 atoms): 104 to 213 s each on 16 vCPUs (AMD EPYC).", "RPBE single point on a slab in our DFT code, with a search for lower electronic states, 2 runs (125 to 172 atoms): 164 to 457 s each on 16 vCPUs (Intel Xeon).", "rev-vdW-DF2 force constants of an adsorbate by finite differences in our DFT code, 8 runs (172 atoms): 1,674 to 2,760 s each on 16 vCPUs (AMD EPYC, Intel Xeon)."]}